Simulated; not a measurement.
{"formula": "Ca5PbBr12", "space_group": "C2/m", "property": "refractive index and optical absorption", "method": {"name": "r²SCAN+rVV10 by independent particles, moved to HSE06's gap, without excitons, local fields, phonons or spin–orbit coupling", "program": "dft", "known_error": "In our tests on 54 crystals with direct gaps over 1.2 eV, it missed the refractive index measured below the gap by 3% on average, while Abbe numbers were about a quarter too high, and absorption near the edge was often only half the measured."}, "notes": ["Local fields would lower the index and the absorption most for light polarised perpendicular to its layers. In our tests on four layered semiconductors, that index less the one within the layers was 0.2 to 0.6 too high, so a large birefringence may be half the real one, and a small one many times too small or of the wrong sign. If p, d or f levels of Pb form a band edge, spin–orbit coupling mixes them, which can brighten a weak or forbidden transition, though not one that parity forbids, and can shrink the spread between polarisations.", "The onsets share the error of HSE06's gap. In our tests on ten halides of Tl or Pb, HSE06 without spin–orbit coupling missed the measured gap by 0.3 eV on average, either way.", "In our tests on five halides of Tl or Pb, HSE06's gap with the coupling was 0.4 to 1.0 eV narrower than the measured one.", "Coordinates of k are in the reciprocal axes of the conventional cell.", "The remaining notes are on the crystal's structure and ground state.", "Without spin–orbit coupling, the gap in r²SCAN+rVV10 of a halide of Tl or Pb is typically about 10% too narrow.", "With spin–orbit coupling a gap in r²SCAN+rVV10 is usually too narrow, so it needn't be nearer the real one than the gap without."], "caution": "Some of these results are doubtful; see the notes after them.", "structure": {"cell": {"a": 7.379, "b": 12.781, "c": 12.716, "beta": 101.16}, "sites": [["Ca", "2a", 0, 0, 0], ["Ca", "4g", 0, 0.3336, 0], ["Ca", "4h", 0, 0.1667, 0.5], ["Pb", "2d", 0, 0.5, 0.5], ["Br", "4i", 0.1952, 0, 0.6283], ["Br", "4i", 0.3749, 0, 0.1244], ["Br", "8j", 0.1257, 0.1666, 0.877], ["Br", "8j", 0.2166, 0.3262, 0.6283]], "relaxed_in": "r²SCAN+rVV10", "starting_structure": "a calculated one from the Alexandria database"}, "values": {"refractive_index_at_long_wavelengths": 1.86, "electronic_permittivity": 3.44, "refractive_index_at_589_nm": 1.9, "refractive_index_at_589_nm_by_polarisation": {"perpendicular to the ab plane": 1.87, "along b": 1.92, "along a": 1.92}, "birefringence_at_long_wavelengths": 0.047, "birefringence_at_589_nm": 0.051, "abbe_number": 27, "onset_of_direct_absorption_at_1_per_μm_eV": 4.77, "onset_above_band_gap_eV": 0.02, "onset_of_direct_absorption_at_10_per_μm_eV": 5.37, "direct_absorption_at_589_nm_per_μm": 0, "efficiency_of_an_ideal_solar_cell_0.5_μm_thick_by_direct_absorption_percent": 0.0}, "ground_state": {"method": "r²SCAN+rVV10", "program": "dft", "energy_above_hull_meV_per_atom": 7, "magnetic_order": "none"}, "notes_on_the_results": {"notes": ["Every transition is moved up by 0.51 eV, which makes the least direct gap 4.75 eV, as in HSE06. That is also its band gap. The calculated cell is nearly 3 copies of a smaller one, whose bands it folds together, so the least direct gap here may be an indirect gap of that smaller cell.", "The transition across r²SCAN+rVV10's least direct gap, at the zone-boundary point k = (0, 0, 0.5) in this cell's folded zone, is weak: its Kane energy 2|p|²/m is 0.98 eV, as a mean over polarisations. The first transition at that point whose mean Kane energy is 1 eV or more lies 0.78 eV higher.", "Some polarisation reaches 1 per μm at 4.75 eV, and at 5.35 eV all of them do, a spread of 0.60 eV. The first polarisation lies perpendicular to the ab plane and the last along b, 90° apart.", "Up to 12 eV, the mean ε₂, smoothed by 0.1 eV, has peaks of 3.4 at 5.5 eV, 5.1 at 6.3 eV, 4.9 at 6.8 eV and 5.1 at 8.6 eV.", "Spin–orbit coupling, which is left out, narrows the band gap by 0.64 eV, and may move the onsets by as much."]}, "run_times": {"this_property": ["HSE06 single point with band energies (18 atoms, 12 k-points, bands at 4 k-points): 35 s on 16 vCPUs (Intel Xeon).", "r²SCAN+rVV10 single point with independent-particle optics (18 atoms, 45 k-points, 201 bands, k·p interpolation between the k-points): 57 s on 16 vCPUs (Intel Xeon).", "r²SCAN+rVV10 single point with independent-particle optics (18 atoms, 45 k-points, 1 k-point for the optics, 73 empty bands): 41 s on 16 vCPUs (Intel Xeon).", "Together these used 35 vCPU-minutes."]}}